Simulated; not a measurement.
{"formula": "Pu3Si2", "space_group": "P2_1/c", "property": "a calculation that gave no result", "of": {"calculation": "a slab", "settings": {"faces": 3, "most_electrons": 2100, "hybrid_electrons": 1200, "states": true, "thickness": 12, "hybrid": false}, "face": "(0 0 1)", "cut": "2 of 2"}, "method": {"name": "a slab, for the crystal as relaxed in r²SCAN", "program": "dft"}, "notes": ["The remaining notes are on the crystal's structure and ground state.", "The crystal's structure is within 0.1 Å of space group P4/mnc.", "A partly filled 5f shell has several states in r²SCAN, and a calculation can end in one that is up to 0.1 eV per atom above the lowest, with another gap and another ranking of the magnetic orders. In our tests, r²SCAN's volumes for metals with moments on plutonium ran from 6% too small to 10% too large. An order of the 5f electrons can distort a crystal far more here than it really does: in our tests it strained a cubic one by 3.5%.", "The ground state's moments on plutonium are the spins alone, without the orbital moments that spin–orbit coupling brings. The real moments on plutonium, and their order, may be quite different, and in many such metals they vanish.", "DFT can miss strong correlation in the 5f bands of plutonium, so the real states at the Fermi level may be quite different.", "r²SCAN can give a metal moments that are too large, or that the real one lacks, and can choose the wrong order."], "caution": "The crystal's structure or ground state is in some doubt; see the notes after the results.", "structure": {"cell": {"a": 7.543, "b": 7.534, "c": 11.178, "beta": 132.25}, "sites": [["Pu", "4e", 0.1605, 0.191, 0.4979], ["Pu", "4e", 0.2826, 0.0019, 0.2829], ["Pu", "4e", 0.3114, 0.6621, 0.5018], ["Si", "4e", 0.137, 0.1125, 0.7496], ["Si", "4e", 0.3626, 0.6136, 0.2499]], "relaxed_in": "r²SCAN", "starting_structure": "a calculated one from the Materials Project"}, "ground_state": {"method": "r²SCAN", "program": "dft", "energy_above_hull_meV_per_atom": 43, "magnetic_order": "ferromagnetic"}, "notes_on_the_results": {"notes": ["The slab of (0 0 1) gave no values. A run needed more time or memory than it was given.", "The remaining notes are on the crystal's structure and ground state.", "The crystal's relaxation began in space group P4/mbm with 10 atoms in the primitive cell, and didn't keep that symmetry.", "Spin–orbit coupling takes the ground state's density of states at the Fermi level from 1.07 to 1.34 per eV per atom. So large a change may come from a sharp peak, and is then unreliable."]}, "run_times": {"this_calculation": ["The learned potential PET-OMat, first guess at the structure, which DFT may not use (40 atoms): 10 s on 4 vCPUs (AMD EPYC).", "The learned potential PET-OMat, screening and relaxations of candidate slabs, 5 runs: from 44 s (at most 96 atoms, 1 face) to 2.4 min (at most 125 atoms, 5 faces) on 16 vCPUs (Intel Xeon), summing to 7.5 min.", "r²SCAN relaxation in a fixed cell, with its SCF unconverged (40 atoms, 20 k-points, spin-polarised, cell with vacuum, 3 steps): 69 min on 16 vCPUs (AMD EPYC).", "r²SCAN relaxation in a fixed cell, with its SCF unconverged, 4 runs (80 atoms, 15 k-points, spin-polarised, cell with vacuum): 60 min to 2.9 h each on 32 vCPUs, summing to 7.2 h.", "r²SCAN relaxation in a fixed cell, 2 runs (spin-polarised, cell with vacuum): 2.1 h (40 atoms, 20 k-points, 6 steps) and 5.1 h (80 atoms, 15 k-points, 4 steps) on 32 vCPUs.", "r²SCAN relaxation in a fixed cell (40 atoms, 20 k-points, spin-polarised, cell with vacuum, 4 steps): 34 min on 16 vCPUs (AMD EPYC).", "r²SCAN single point, 2 runs (40 atoms, 40 k-points, spin-polarised, cell with vacuum): 24 to 36 min each on 16 vCPUs (AMD EPYC).", "r²SCAN single point, 3 runs (spin-polarised): from 30 min (40 atoms, 240 k-points) to 6.3 h (80 atoms, 32 k-points, cell with vacuum) on 32 vCPUs, summing to 9.6 h.", "r²SCAN relaxation in a fixed cell, out of memory, 3 runs (80 atoms, 15 k-points, spin-polarised, cell with vacuum): 3 to 4 s each on 32 vCPUs, summing to 10 s.", "r²SCAN relaxation in a fixed cell, unfinished (80 atoms, 15 k-points, spin-polarised, cell with vacuum): 5.0 h on 32 vCPUs (Intel Xeon).", "r²SCAN single point, with its SCF unconverged, 2 runs (spin-polarised): 79 min (40 atoms, 288 k-points) and 1.7 h (80 atoms, 32 k-points, cell with vacuum) on 32 vCPUs.", "r²SCAN single point, out of memory, 2 runs (spin-polarised): 3 s (40 atoms, 288 k-points) and 7 s (80 atoms, 32 k-points, cell with vacuum) on 32 vCPUs (Intel Xeon).", "Together these used 1069 vCPU-hours."]}}